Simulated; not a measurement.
{"formula": "BaLaIn6", "space_group": "Pmm2", "property": "relaxed structure and formation energy", "method": {"name": "r²SCAN", "program": "our DFT code", "known_error": "On alloys and other crystals with few anions or none in our tests, it missed measured formation enthalpies by 0.05 eV per atom and volumes by 1.5% on average. Its competing phases and elements may have used any of our builds. Put on one zero, their energies agreed within 0.13 meV per atom in nine of ten, but about one magnetic run in fifty ended in another state."}, "notes": ["A learned potential took the relaxation's first steps, and DFT finished it. No distortion of lower symmetry was looked for, except any that an order of spins or orbitals brings, so the crystal may be unstable against one.", "The hull is built from a list of measured and predicted phases of these elements, in the same method. Most of those were relaxed by a learned potential and then loosely by DFT, which in a few left the potential's cell as it was.", "The states at the Fermi level are averaged over about 0.1 eV.", "A label such as In1 counts that element's sites, in the structure's order.", "The formation energy is relative to bcc Ba, double hcp La and tetragonal In.", "Our list of phases has no other structure of this formula, so none was compared."], "values": {"formation_energy_eV_per_atom": -0.495, "energy_above_hull_meV_per_atom": 87, "cohesive_energy_eV_per_atom": 3.04, "band_gap_eV": 0.0, "states_at_fermi_level_per_eV_per_atom": 0.41, "unenhanced_sommerfeld_coefficient_mJ_per_K2_per_mol_of_atoms": 0.97, "density_g_per_cm3": 6.82, "volume_Å3_per_atom": 29.38, "magnetic_order": "none", "dimensions_of_bonding": 3, "is_polar": true, "nearest_neighbours_Å": {"In–In": 3.1, "La–In": 3.41, "Ba–In": 3.54}, "neighbours": {"Ba": "12 In at 3.54 to 4.06 Å", "La": "12 In at 3.41 to 3.93 Å", "In1": "6 In (4 at 3.11 and 2 at 3.17 Å), 2 La at 3.45 Å and 2 Ba at 3.55 Å", "In2": "6 In (2 at 3.10 and 4 at 3.18 Å), 2 Ba at 3.59 Å and 2 La at 3.60 Å", "In3": "7 In (6 at 3.15 to 3.18 and 1 at 3.73 Å), 2 La at 3.41 Å and 2 Ba at 3.70 and 4.06 Å", "In4": "7 In at 3.10 to 3.62 Å, 2 Ba at 3.54 Å and 2 La at 3.62 and 3.93 Å"}, "lowest_mixture_of_other_formulas": [{"formula": "LaIn3", "space_group": "P6_3/mmc", "share_of_atoms": 0.5, "formation_energy_eV_per_atom": -0.598, "structure_is_by_analogy": true}, {"formula": "BaIn4", "space_group": "I4/mmm", "share_of_atoms": 0.312, "formation_energy_eV_per_atom": -0.513, "structure_is_from": "the Materials Project"}, {"formula": "BaIn2", "space_group": "Imma", "share_of_atoms": 0.188, "formation_energy_eV_per_atom": -0.655, "structure_is_from": "the Materials Project"}], "energy_above_that_mixture_meV_per_atom": 87}, "structure": {"cell": {"a": 5.015, "b": 6.888, "c": 6.805}, "sites": [["Ba", "1a", 0, 0, 0], ["La", "1d", 0.5, 0.5, 0.2222], ["In", "1b", 0, 0.5, 0.8738], ["In", "1c", 0.5, 0, 0.3778], ["In", "2g", 0, 0.2705, 0.4691], ["In", "2h", 0.5, 0.2629, 0.7482]], "relaxed_in": "r²SCAN", "before_relaxation": {"source": "a calculated one from the Alexandria database", "space_group": "Pmm2", "cell": {"a": 5.061, "b": 6.969, "c": 6.754}, "sites": [["Ba", "1a", 0, 0, 0], ["La", "1d", 0.5, 0.5, 0.2339], ["In", "1b", 0, 0.5, 0.8944], ["In", "1c", 0.5, 0, 0.3775], ["In", "2g", 0, 0.2706, 0.4719], ["In", "2h", 0.5, 0.2654, 0.7564]]}}, "repeats": [{"of": "relaxation and ground state", "report": ["VASP relaxed BaLaIn₆ again in r²SCAN, from our DFT code's structure but with its own starting spins, with VASP's own PAW files and energies of the elements. Our DFT code's values are in brackets.", "It has space group Pmm2, with a = 4.991 Å (5.015 Å), b = 6.928 Å (6.888 Å), c = 6.793 Å (6.805 Å), and no atom shifted by more than 0.017 Å within the cell.", "Formation energy: −0.498 eV per atom (−0.495).", "Volume: 29.36 Å³ per atom (29.38).", "Gap: 0.00 eV (0.00)."], "run_times": {"this_calculation": ["The learned potential PET-OMat, finite-difference Hessian to precondition DFT's relaxation, 2 runs (8 atoms): 9 s each on 4 vCPUs (AMD EPYC)."]}}], "notes_on_the_results": {"notes": ["No moments survive from a start with parallel spins."]}, "run_times": {"relaxation_and_ground_state": ["The learned potential PET-MAD, first guess at the structure, which DFT may not use (8 atoms): 10 s on 4 vCPUs (AMD EPYC).", "Our DFT code, r²SCAN single point, 4 runs (8 atoms): from 9 s (175 k-points, light settings) to 32 s (350 k-points) on 4 vCPUs (AMD EPYC), summing to 81 s.", "Our DFT code, r²SCAN relaxation (8 atoms, 160 k-points, 6 steps): 15 s on 16 vCPUs (AMD EPYC).", "Our DFT code, r²SCAN single point with band energies (8 atoms, 200 k-points, bands at 190 k-points): 14 s on 16 vCPUs (AMD EPYC).", "Together these used 14 vCPU-minutes."]}}